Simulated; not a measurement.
{"material": "amorphous SiO₂/largely crystalline HfO₂ with an oxide layer of 75% Sn and 25% Mg", "family": "dipole layers between amorphous silica and largely crystalline hafnia", "design": {"dopant": "Sn", "codopant": "Mg", "share": 25}, "added_cations_1e14_per_cm2": {"Mg": 1.81, "Sn": 5.44}, "method": "Learned potentials made this structure. NEP89 quenched the two films, and PET-MAD relaxed them, and then, with every mass set to 25 u, melted the middle of the stack at 5000 K, held it at 3200 K for 4.5 ps, cooled it to 1400 K in 9 ps and then to 100 K, and relaxed it. r²SCAN at 500 eV (PAW, Γ point, dipole correction) then relaxed it for up to 12 steps, towards 0.12 eV/Å. Atoms tagged 0 stayed where the potentials put them, and those tagged 2 moved as one body. The undoped stacks' and crystalline oxides' values were calculated beforehand in the DFT code, with the same PAW files. A threshold shift is the vacuum step of a blank, which is the same stack with a layer of HfO₂, less this stack's.", "check_against_measurements": "This method missed its check: for six elements, differences between mean shifts were 0.32 V off, where 0.25 was allowed and predicting no change gives 0.44. That supports a large change's direction, and not its size. The other quantities are unchecked. No measured shift was compared for Sn.", "limits": "There is no silicon channel, gate metal or fixed charge, and the layer was put at the interface by hand. The potentials have no explicit long-range electrostatics. PET-MAD's energies favour large dipoles more than r²SCAN's do, so it probably exaggerates differences between layers. The slab's free faces can set its gap. The melt's height is fixed by an assumed volume for each oxide, which the added thickness mostly repeats.", "note": "This is one small glass. Its step scatters from glass to glass by 0.6 to 1.2 V, depending on the layer, so only the mean of many is a prediction. A state's shares are as the DFT code divides it among the atoms, and another division would give other shares.", "zero_of_the_shifts": "The blank only adds HfO₂ to HfO₂, which should shift nothing, yet its vacuum step lies 0.26 ± 0.05 V from that of the stack with no layer, for an unknown cause. So the zero of these shifts is unsure by about that much, and those from the blank were mostly more negative than the measured ones. This layer's mean shift is negative from the blank and positive from the stack with no layer, so the calculation doesn't show which way it moves a threshold.", "threshold_shift_of_all_cells_V": {"mean": -0.098, "standard_error": 0.077, "cells": 116, "mean_from_the_stack_with_no_layer": 0.179}, "r2SCAN": {"vacuum_step_hafnia_less_silica_eV": -1.7, "slab_gap_eV": 3.02, "highest_filled_state_shares": {"O": 0.94, "Si": 0.01, "Hf": 0.02, "Sn": 0.02, "Mg": 0.01}, "lowest_empty_state_shares": {"O": 0.59, "Si": 0.02, "Hf": 0.05, "Sn": 0.31, "Mg": 0.03}, "threshold_shift_V": 0.684, "largest_force_left_eV_per_angstrom": 0.02, "dopants": {"Mg": {"effective_coordination_number": 3.56, "oxygen_bond_angstrom": 2.05, "share_of_its_oxygens_on_Si": 0.5, "share_of_its_oxygens_on_Hf": 0.38}, "Sn": {"effective_coordination_number": 4.73, "oxygen_bond_angstrom": 2.011, "share_of_its_oxygens_on_Si": 0.38, "share_of_its_oxygens_on_Hf": 0.5}}, "Si_O_Si_bridges": 42, "oxygens_on_one_Si": 12, "O_O_bonds": 0}, "structure_from_the_learned_potentials": {"cell_angstrom": [10.5, 10.5, 29.0], "elements": "O Si O O O Si Si Si Si O O Si O O O O Si O O O O O O Si O Si O O O O O Si O O O O Si O O Si O O Si O Si Si O O O Si Si Si Si O Si Si O Si O O O Si Si O O O O O O O O O O Hf O O O Hf Hf Hf O O O Hf O O O O Hf Hf Hf Hf O Hf Hf O O O O O Hf Hf O O O Hf Hf Hf O O O O O O O Hf O O O O O O O Hf O O Hf Hf Hf O O Hf O O O O Hf O O O O O O Hf O O Sn Sn O O Mg O O Sn Sn O O Mg O O Sn O O Sn O O", "tags": "1001110111111100000110001101011101111010101110000101000111010000011100012222111221212111111121221122212122212222111211122112121221112211221122121111111111111111111111", "positions_angstrom": [[3.301, 0.211, 9.731], [4.524, 10.298, 5.908], [1.972, 4.996, 6.454], [1.801, 9.574, 12.647], [1.622, 3.307, 10.38], [3.934, 1.272, 10.796], [3.104, 3.962, 7.024], [0.853, 4.867, 16.489], [5.594, 9.419, 11.424], [1.044, 8.793, 10.172], [0.14, 7.314, 13.283], [10.309, 6.194, 12.131], [0.675, 0.858, 10.96], [7.412, 2.78, 10.235], [4.598, 0.019, 7.546], [3.506, 0.895, 5.244], [0.924, 6.164, 6.919], [7.426, 4.479, 6.301], [9.435, 8.549, 8.618], [9.745, 3.012, 11.393], [8.108, 1.083, 12.185], [1.912, 10.171, 6.849], [0.801, 6.593, 8.488], [9.848, 1.529, 6.252], [0.862, 2.474, 13.208], [7.355, 5.224, 12.365], [3.828, 8.836, 5.684], [9.736, 9.481, 11.924], [4.62, 3.964, 6.357], [5.226, 0.519, 11.43], [3.42, 4.997, 11.222], [0.076, 7.69, 9.446], [3.237, 8.404, 8.202], [2.861, 1.67, 11.929], [7.462, 3.624, 12.675], [3.179, 4.154, 13.808], [0.756, 9.816, 11.426], [7.57, 10.186, 7.501], [8.901, 5.692, 12.771], [2.565, 8.672, 6.728], [7.197, 9.208, 11.503], [9.697, 3.078, 6.658], [8.193, 2.592, 11.641], [5.038, 8.62, 12.727], [2.688, 5.244, 12.669], [2.15, 1.126, 6.127], [9.974, 0.565, 7.565], [9.91, 5.659, 6.535], [6.497, 2.114, 6.888], [3.114, 3.915, 10.01], [7.138, 0.727, 6.317], [8.423, 10.228, 11.372], [8.919, 4.444, 7.006], [8.658, 4.427, 8.625], [4.135, 9.626, 8.83], [7.325, 4.238, 9.54], [5.15, 8.936, 9.908], [0.782, 2.399, 11.499], [6.092, 4.233, 8.503], [1.085, 5.211, 12.269], [2.488, 2.455, 7.023], [8.942, 10.105, 8.383], [6.124, 3.7, 6.96], [1.508, 7.546, 6.245], [8.492, 1.073, 5.472], [7.177, 5.349, 10.734], [8.637, 0.193, 9.837], [10.002, 6.766, 10.666], [3.309, 4.565, 8.489], [6.03, 0.002, 5.372], [0.724, 1.404, 5.395], [4.212, 2.696, 10.06], [3.668, 2.762, 21.938], [5.418, 3.879, 22.219], [0.171, 5.289, 21.737], [5.411, 5.25, 23.688], [5.814, 6.467, 19.077], [7.1, 10.47, 19.504], [7.208, 5.105, 19.628], [7.171, 1.296, 23.328], [7.169, 0.039, 21.747], [5.562, 1.32, 19.599], [1.917, 10.5, 23.7], [5.176, 2.812, 18.279], [7.166, 8.013, 21.929], [5.362, 9.322, 20.134], [1.94, 9.662, 20.1], [2.358, 10.305, 17.606], [1.677, 8.281, 17.377], [3.757, 0.047, 19.445], [0.107, 5.412, 19.625], [1.603, 1.868, 17.272], [3.656, 5.29, 21.737], [9.023, 2.526, 18.304], [8.922, 3.878, 22.222], [8.915, 5.253, 23.689], [4.753, 9.833, 17.744], [5.32, 4.152, 20.082], [8.924, 0.0, 23.699], [5.419, 0.001, 23.702], [5.416, 9.131, 22.229], [3.805, 5.563, 19.447], [3.665, 0.038, 21.745], [3.44, 7.373, 18.391], [0.171, 2.763, 21.94], [3.662, 6.541, 23.323], [1.919, 3.88, 22.225], [0.063, 0.02, 19.684], [0.17, 0.04, 21.741], [0.164, 8.014, 21.932], [5.422, 2.443, 23.748], [1.911, 7.693, 23.752], [9.036, 3.976, 20.04], [3.035, 8.721, 15.56], [0.516, 8.197, 15.6], [3.67, 1.294, 23.328], [0.579, 7.138, 18.735], [8.721, 6.459, 19.654], [4.379, 1.044, 14.249], [1.921, 2.443, 23.756], [5.416, 7.69, 23.75], [5.24, 6.967, 15.949], [7.203, 8.812, 18.164], [7.163, 6.543, 23.318], [10.45, 4.504, 17.83], [7.161, 5.289, 21.733], [3.925, 0.024, 15.916], [8.916, 9.131, 22.225], [0.17, 1.292, 23.329], [5.256, 1.758, 16.578], [1.93, 3.654, 16.311], [9.043, 7.961, 18.36], [7.172, 2.764, 21.935], [8.912, 7.693, 23.749], [2.983, 6.623, 13.497], [2.003, 4.729, 19.919], [1.914, 9.131, 22.226], [3.664, 8.014, 21.938], [8.738, 6.818, 16.812], [8.109, 1.977, 14.804], [1.915, 5.251, 23.699], [8.92, 2.444, 23.755], [8.912, 9.245, 20.111], [0.164, 6.545, 23.322], [7.682, 0.975, 17.657], [3.31, 1.946, 18.595], [5.402, 7.944, 17.777], [6.93, 0.891, 15.775], [0.517, 1.825, 18.995], [4.177, 4.576, 17.752], [3.665, 5.469, 15.987], [6.316, 6.019, 13.278], [2.153, 1.12, 15.458], [1.857, 8.185, 14.029], [2.814, 2.16, 13.843], [10.166, 2.156, 16.633], [1.851, 6.165, 16.538], [9.864, 2.749, 14.736], [7.192, 3.648, 18.202], [8.024, 8.111, 14.355], [9.458, 6.944, 14.992], [10.433, 9.424, 17.963], [10.298, 4.991, 15.218], [6.091, 7.825, 14.25], [5.898, 9.687, 15.384], [8.761, 1.212, 19.814]]}, "structure_after_r2SCAN": {"cell_angstrom": [10.5, 10.5, 29.0], "elements": "O Si O O O Si Si Si Si O O Si O O O O Si O O O O O O Si O Si O O O O O Si O O O O Si O O Si O O Si O Si Si O O O Si Si Si Si O Si Si O Si O O O Si Si O O O O O O O O O O Hf O O O Hf Hf Hf O O O Hf O O O O Hf Hf Hf Hf O Hf Hf O O O O O Hf Hf O O O Hf Hf Hf O O O O O O O Hf O O O O O O O Hf O O Hf Hf Hf O O Hf O O O O Hf O O O O O O Hf O O Sn Sn O O Mg O O Sn Sn O O Mg O O Sn O O Sn O O", "tags": "1001110111111100000110001101011101111010101110000101000111010000011100012222111221212111111121221122212122212222111211122112121221112211221122121111111111111111111111", "positions_angstrom": [[3.31, 0.187, 9.744], [4.524, 10.298, 5.908], [1.972, 4.996, 6.454], [1.911, 9.665, 12.53], [1.669, 3.337, 10.344], [4.024, 1.273, 10.727], [3.104, 3.962, 7.024], [1.205, 4.957, 16.232], [5.675, 9.44, 11.336], [1.048, 8.827, 10.131], [0.295, 7.368, 13.137], [10.413, 6.21, 12.05], [0.739, 0.93, 10.907], [7.429, 2.793, 10.238], [4.598, 0.019, 7.546], [3.506, 0.895, 5.244], [0.924, 6.164, 6.919], [7.426, 4.479, 6.301], [9.435, 8.549, 8.618], [9.756, 3.022, 11.439], [8.081, 1.092, 12.18], [1.912, 10.171, 6.849], [0.801, 6.593, 8.488], [9.848, 1.529, 6.252], [1.048, 2.615, 13.114], [7.456, 5.275, 12.317], [3.828, 8.836, 5.684], [9.812, 9.58, 11.933], [4.62, 3.964, 6.357], [5.36, 0.545, 11.286], [3.559, 4.998, 11.114], [0.086, 7.71, 9.422], [3.237, 8.404, 8.202], [2.999, 1.686, 11.875], [7.447, 3.682, 12.636], [3.379, 4.322, 13.687], [0.812, 9.887, 11.362], [7.57, 10.186, 7.501], [9.032, 5.672, 12.738], [2.565, 8.672, 6.728], [7.277, 9.188, 11.458], [9.697, 3.078, 6.658], [8.19, 2.612, 11.657], [5.111, 8.703, 12.668], [2.827, 5.346, 12.522], [2.15, 1.126, 6.127], [9.974, 0.565, 7.565], [9.91, 5.659, 6.535], [6.497, 2.114, 6.888], [3.173, 3.894, 9.966], [7.138, 0.727, 6.317], [8.471, 10.257, 11.364], [8.919, 4.444, 7.006], [8.658, 4.427, 8.625], [4.135, 9.626, 8.83], [7.331, 4.244, 9.531], [5.196, 8.924, 9.853], [0.814, 2.462, 11.453], [6.092, 4.233, 8.503], [1.222, 5.269, 12.136], [2.488, 2.455, 7.023], [8.942, 10.105, 8.383], [6.124, 3.7, 6.96], [1.508, 7.546, 6.245], [8.492, 1.073, 5.472], [7.248, 5.39, 10.695], [8.678, 0.221, 9.833], [10.001, 6.787, 10.623], [3.309, 4.565, 8.489], [6.03, 0.002, 5.372], [0.724, 1.404, 5.395], [4.262, 2.675, 9.949], [3.98, 2.875, 21.64], [5.73, 3.992, 21.921], [0.484, 5.402, 21.439], [5.724, 5.362, 23.39], [6.117, 6.575, 18.834], [7.405, 10.591, 19.199], [7.525, 5.219, 19.334], [7.483, 1.409, 23.03], [7.481, 0.152, 21.448], [5.868, 1.425, 19.321], [2.229, 10.612, 23.402], [5.475, 2.935, 18.021], [7.478, 8.126, 21.631], [5.667, 9.404, 19.814], [2.24, 9.745, 19.805], [2.672, 10.426, 17.372], [1.98, 8.398, 17.159], [4.052, 0.174, 19.162], [0.415, 5.511, 19.342], [1.898, 1.96, 17.039], [3.969, 5.402, 21.439], [9.315, 2.628, 18.027], [9.234, 3.99, 21.924], [9.227, 5.365, 23.391], [5.056, 9.966, 17.46], [5.636, 4.262, 19.795], [9.236, 0.113, 23.4], [5.731, 0.113, 23.404], [5.728, 9.243, 21.931], [4.104, 5.664, 19.176], [3.977, 0.151, 21.447], [3.73, 7.496, 18.187], [0.483, 2.875, 21.642], [3.974, 6.654, 23.024], [2.231, 3.993, 21.927], [0.364, 0.122, 19.401], [0.482, 0.153, 21.443], [0.477, 8.127, 21.634], [5.734, 2.555, 23.45], [2.223, 7.806, 23.454], [9.34, 4.084, 19.741], [3.269, 8.834, 15.324], [0.731, 8.241, 15.442], [3.982, 1.406, 23.03], [0.864, 7.229, 18.446], [9.035, 6.573, 19.41], [4.658, 1.277, 14.05], [2.233, 2.555, 23.458], [5.728, 7.803, 23.452], [5.499, 7.14, 15.79], [7.512, 8.922, 17.875], [7.476, 6.656, 23.02], [10.808, 4.583, 17.57], [7.473, 5.401, 21.435], [4.214, 0.126, 15.632], [9.229, 9.243, 21.927], [0.483, 1.404, 23.031], [5.535, 1.88, 16.339], [2.244, 3.714, 16.036], [9.34, 8.057, 18.102], [7.485, 2.876, 21.637], [9.224, 7.805, 23.451], [3.149, 6.755, 13.248], [2.309, 4.828, 19.646], [2.226, 9.243, 21.928], [3.976, 8.126, 21.64], [8.946, 6.797, 16.643], [8.369, 2.239, 14.624], [2.227, 5.363, 23.401], [9.232, 2.556, 23.457], [9.214, 9.352, 19.819], [0.477, 6.657, 23.024], [7.976, 1.077, 17.365], [3.606, 2.074, 18.353], [5.684, 8.089, 17.617], [7.19, 1.075, 15.494], [0.816, 1.928, 18.752], [4.478, 4.689, 17.478], [4.007, 5.588, 15.706], [6.456, 6.128, 13.214], [2.419, 1.171, 15.232], [2.031, 8.257, 13.861], [3.029, 2.334, 13.714], [10.47, 2.244, 16.392], [2.198, 6.251, 16.28], [10.13, 2.967, 14.559], [7.49, 3.76, 17.913], [8.257, 8.188, 14.218], [9.664, 6.99, 14.843], [10.731, 9.526, 17.692], [10.602, 5.076, 15.01], [6.322, 7.965, 14.095], [6.194, 9.872, 15.082], [9.058, 1.32, 19.531]]}, "run_times": ["melt and quench of 2 cells with the learned potential PET-MAD, 64 runs (166 atoms): 2,126 to 6,181 s each on 4 vCPUs (AMD EPYC, Intel Xeon).", "r²SCAN relaxation, 127 runs (166 atoms): 137 to 1,280 s each on 16 vCPUs (AMD EPYC, Intel Xeon).", "HSE06 single point, 4 runs (166 atoms): 487 to 764 s each on 16 vCPUs (AMD EPYC, Intel Xeon)."]}